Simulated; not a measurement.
{"formula": "SrLaTi2O6", "space_group": "Pc", "property": "refractive index and optical absorption", "method": {"name": "r²SCAN+U by independent particles, moved to HSE06's gap, without excitons, local fields, phonons or spin–orbit coupling", "program": "dft", "known_error": "We have no test on magnets, and in our tests on 54 other crystals with direct gaps over 1.2 eV, it missed the refractive index measured below the gap by 3% on average."}, "notes": ["In a magnet one shift for all transitions is crude, and those within an ion's own shell, which colour many such crystals, are missing. r²SCAN+U misplaces the f levels of La, so the transitions from or to them are unreliable.", "HSE06 can hold up moments and open a false gap in a compound that is really a metal, as many with one d electron or a mixed valence are.", "The onsets share the error of HSE06's gap. In our tests on seven magnetic oxides of Ti or V, HSE06's gap was 0.9 to 2.2 eV wider than the measured one.", "Coordinates of k are in the reciprocal axes of the conventional cell.", "The remaining notes are on the crystal's structure and ground state.", "r²SCAN+U can choose the wrong magnetic order, or give one to a crystal that really has none.", "A U can give moments to a compound with one d electron that really has none, as it does the metal SrVO₃, and VO₂, whose ions really pair.", "With a U, an order of the d orbitals can distort a crystal far more than it really does."], "caution": "Some of these results are doubtful; see the notes after them.", "structure": {"cell": {"a": 5.573, "b": 5.553, "c": 9.635, "beta": 124.87}, "sites": [["Sr", "2a", 0, 0.2283, 0], ["La", "2a", 0.4927, 0.2788, 0.4989], ["Ti", "2a", 0.2474, 0.248, 0.7501], ["Ti", "2a", 0.7456, 0.2495, 0.2488], ["O", "2a", 0.0036, 0.4763, 0.7789], ["O", "2a", 0.0721, 0.0292, 0.2838], ["O", "2a", 0.4387, 0.4817, 0.2201], ["O", "2a", 0.4959, 0.0314, 0.7149], ["O", "2a", 0.5446, 0.26, 0.9942], ["O", "2a", 0.9354, 0.2428, 0.5045]], "relaxed_in": "r²SCAN+U (U = 1.4 eV on Ti)", "starting_structure": "a guess, made by putting other elements into another crystal's structure, and relaxing or resizing it with learned potentials"}, "values": {"refractive_index_at_long_wavelengths": 2.72, "electronic_permittivity": 7.41, "refractive_index_at_589_nm": 1.12, "refractive_index_at_589_nm_by_polarisation": {"perpendicular to the ab plane": 0.52, "along b": 1.4, "along a": 1.44}, "birefringence_at_long_wavelengths": 0.291, "birefringence_at_589_nm": 0.922, "abbe_number": null, "onset_of_direct_absorption_at_1_per_μm_eV": 1.26, "onset_above_band_gap_eV": 0.43, "onset_of_direct_absorption_at_10_per_μm_eV": 1.39, "direct_absorption_at_589_nm_per_μm": 6.8, "efficiency_of_an_ideal_solar_cell_0.5_μm_thick_by_direct_absorption_percent": 17.3}, "ground_state": {"method": "r²SCAN+U", "program": "dft", "energy_above_hull_meV_per_atom": 4, "magnetic_order": "ferromagnetic"}, "notes_on_the_results": {"notes": ["Every transition is moved up by 0.60 eV, which makes the least direct gap 1.25 eV, as in HSE06. The band gap in HSE06 is 0.83 eV, and without phonons nothing is absorbed between the two.", "The transition across r²SCAN+U's least direct gap, at a point near k = (0.1, 0.01, 0.15), is weak: its Kane energy 2|p|²/m is 0.10 eV, as a mean over polarisations. No transition at that point up to 3.0 eV higher has a mean Kane energy of 1 eV.", "The polarisations' onsets lie close together: their spread, from where one reaches 1 per μm to where all do, is 0.07 eV.", "Up to 8 eV, the mean ε₂, smoothed by 0.1 eV, has peaks of 15 at 1.5 eV, 0.42 at 3.2 eV and 5.3 at 6.1 eV.", "Light of 589 nm lies above the direct gap, so the index there is the real part of a complex one, which we haven't tested and which can change fast with the wavelength. The mean index rises by 0.9248 from 656 to 486 nm, for an Abbe number of 0.1, which doesn't count, since the crystal absorbs at or near those wavelengths.", "The mean indices, the absorption, its onsets and the efficiency are from n and k averaged over the three principal polarisations, whose permittivities are the eigenvalues of the complex tensor. The electronic permittivity is the mean of those eigenvalues in the static limit, and so needn't be the mean index squared. At 589 nm the three polarisations have indices of 0.52, 1.40 and 1.44, and coefficients 4πk/λ of 11, 4.8 and 4.3 per μm. Where the polarisations differ much, a real film or powder can be far from their mean, depending on its grains' size and orientation. Strong transitions at lower photon energies push at least one polarisation's ε₁ near or below zero there. Local fields and those transitions' lifetimes would move and weaken that resonance, so the values at this wavelength are only rough.", "Sunlight (AM1.5G) offers 52.9 mA/cm² above the band gap of 0.83 eV, of which a film 500 nm thick on a mirror, with no reflection at its front, absorbs 35.3 by direct transitions. With only the radiative loss of a perfect absorber with that gap, a film's efficiency would be 17.3%. With so indirect a gap a real film also absorbs with a phonon's help, as silicon does, and could be far more efficient.", "The remaining notes are on the crystal's structure and ground state.", "The crystal's relaxation began in space group Pmn2_1 with 20 atoms in the primitive cell, and didn't keep that symmetry."]}, "run_times": {"this_property": ["HSE06 single point with band energies, 2 runs (20 atoms, 36 k-points, bands at 10 k-points, spin-polarised): 93 s to 1.7 min each on 16 vCPUs (AMD EPYC).", "PBEsol+U single point, 2 runs (20 atoms, 12 k-points, spin-polarised): 18 to 25 s each on 4 vCPUs (Intel Xeon).", "PBEsol+U search for the lowest filling of the orbitals (20 atoms, 12 k-points, spin-polarised, light settings): 2.0 min on 4 vCPUs (Intel Xeon).", "r²SCAN+U single point with independent-particle optics (20 atoms, 392 k-points, 196-point k-mesh for the optics, 192 bands, k·p interpolation between the k-points, spin-polarised): 2.6 min on 16 vCPUs (AMD EPYC).", "r²SCAN+U single point with independent-particle optics (20 atoms, 392 k-points, 1 k-point for the optics, 80 empty bands, spin-polarised): 3.7 min on 16 vCPUs (AMD EPYC).", "Together these used 2.7 vCPU-hours."]}}